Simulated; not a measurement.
{"formula": "MnZrF6·5H2O", "space_group": "C2", "property": "altermagnetism and spin splitting", "method": {"name": "r²SCAN+U+rVV10 (U = 1.7 eV on Mn)", "program": "dft", "known_error": "Its classing of a given order agreed with a second analysis for all 137 antiferromagnets in our tests, and r²SCAN overstated the largest splitting by 40% in the one metal that we set against photoemission (Yang et al., arXiv:2405.12575)."}, "notes": ["These values belong to the calculated collinear order, which may well not be the real one, and another order would have others.", "A mean splitting is over a k-mesh with points where symmetry allows no splitting, which in our tests made it typically 5% too low, and can hide most of a small one.", "The remaining notes are on the crystal's structure and ground state.", "In our tests on five chlorides and bromides, the gap in r²SCAN with a U was up to 1.5 eV too narrow. We have tested no fluoride, whose gap may be several eV too narrow.", "r²SCAN+U+rVV10 can choose the wrong magnetic order, or give one to a crystal that really has none."], "values": {"is_altermagnet": true, "largest_spin_moment_within_a_sphere_μB": 4.25, "wave_type": "d", "mean_splitting_in_the_top_1_eV_of_filled_states_eV": 0.001, "mean_splitting_in_the_bottom_1_eV_of_empty_states_eV": 0.001, "largest_splitting_in_those_filled_states_eV": 0.005, "is_clearly_below_other_sorts_of_order": false, "best_other_order_less_best_altermagnet_meV_per_magnetic_atom": null}, "structure": {"cell": {"a": 15.563, "b": 7.482, "c": 8.67, "beta": 122.87}, "sites": [["Mn", "4c", 0.2284, 0.0005, 0.771], ["Zr", "2a", 0, 0.2499, 0], ["Zr", "2a", 0, 0.7515, 0], ["O", "4c", 0.1226, 0.488, 0.503], ["O", "4c", 0.1286, 0.7693, 0.7163], ["O", "4c", 0.128, 0.2261, 0.7118], ["O", "4c", 0.2061, 0.9988, 0.5087], ["O", "4c", 0.2449, 0.5004, 0.9465], ["H", "4c", 0.0659, 0.2133, 0.7157], ["H", "4c", 0.0675, 0.7906, 0.7211], ["H", "4c", 0.076, 0.4896, 0.3689], ["H", "4c", 0.1145, 0.3109, 0.6128], ["H", "4c", 0.1143, 0.6031, 0.5467], ["H", "4c", 0.1407, 0.9762, 0.3959], ["H", "4c", 0.1694, 0.6789, 0.812], ["H", "4c", 0.1943, 0.0018, 0.0613], ["H", "4c", 0.2064, 0.3931, 0.8783], ["H", "4c", 0.239, 0.4908, 0.515], ["F", "4c", 0.0097, 0.5014, 0.1435], ["F", "4c", 0.0203, 0.1839, 0.2437], ["F", "4c", 0.0248, 0.8187, 0.2484], ["F", "4c", 0.0897, 1.0003, 0.0683], ["F", "4c", 0.1501, 0.6866, 0.1136], ["F", "4c", 0.1503, 0.315, 0.1129]], "relaxed_in": "r²SCAN+U+rVV10 (U = 1.7 eV on Mn)", "starting_structure": "a calculated one from the Materials Project"}, "ground_state": {"method": "r²SCAN+U+rVV10", "program": "dft", "energy_above_hull_meV_per_atom": 0, "magnetic_order": "antiferromagnetic"}, "notes_on_the_results": {"notes": ["In the calculated order, spins are opposed in all of the Mn–Mn pairs at 5.23 Å and in all at 6.03 Å. The real crystal's pattern can be another.", "It is an altermagnet, of d-wave type. No translation or inversion takes one spin's atoms to the other's, but a twofold rotation does. So the two spins' bands are split, with a sign that changes across two surfaces through Γ. Of the orders that were searched, the best that isn't an altermagnet came out no higher than it. That compares the best order of each sort on the structure and k-points of the search's rougher runs, and so leaves out what each gains by relaxing. An order that alternates from cell to cell is no altermagnet. For each of the 5 distinct ways to double the cell, the one that is most like this order was also run, with no atom moved from this order's own relaxed structure. The lowest of those, which alternates across the (001) planes, lies within 0.5 meV per Mn of it, which is too close to rank.", "The splittings leave out spin–orbit coupling, and are between each band and the same band of the other spin at its k-point. The largest splitting found in the top 1 eV of the filled states is 0.005 eV, between −0.16 and −0.15 eV from the valence top, at the zone-boundary point k = (0.5, 0.5, 0). Bands are paired in order of energy, which understates a splitting where they cross. Here k is in the reciprocal axes of the conventional cell."]}, "run_times": {"this_property": ["r²SCAN+U+rVV10 single point, 6 runs (spin-polarised): from 54 s (46 atoms, 4×4×4 k-mesh) to 89 s (92 atoms, 32 k-points) on 16 vCPUs (AMD EPYC), summing to 7.0 min."]}}